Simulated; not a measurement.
{"material": "amorphous Sb₃₀Se₄₆Te₂₄", "nominal_atomic_percent": {"Sb": 30.0, "Se": 46.0, "Te": 24.0}, "how_its_cells_were_made": "A learned potential (a NEP) cooled 6 melts of about 100 atoms (starting temperature 1200 K) at 0.7 to 2.1 K/ps, under 0.3 GPa, and another, PET-MAD, annealed them. VASP, in r²SCAN+rVV10 without spin, then relaxed each glass's atoms and volume at 0 K. The melts were cooled under a load, which was chosen to bring six trial glasses near their measured densities. So fast a quench leaves more disorder than a real glass has, and the composition may really crystallise or unmix.", "cell": "Number 6 of 6. One cell's values scatter about the glass's.", "atoms_in_the_cell": {"Sb": 30, "Se": 46, "Te": 24}, "structure": {"method": "A learned potential's quench, last relaxed in r²SCAN+rVV10 by our DFT code.", "cubic_cell_side_angstrom": 14.776, "positions_angstrom": {"Sb": [[5.34, 0.05, 8.94], [4.7, 6.0, 13.71], [11.53, 2.67, 11.92], [6.74, 7.26, 5.99], [12.59, 10.39, 1.75], [12.09, 10.9, 7.54], [7.89, 1.15, 4.65], [1.85, 2.07, 7.27], [5.9, 9.88, 3.03], [10.39, 9.21, 10.47], [11.59, 12.33, 13.21], [2.44, 13.8, 12.35], [12.63, 3.71, 0.74], [4.53, 6.67, 9.16], [13.7, 2.25, 4.52], [8.92, 2.66, 0.58], [9.51, 6.34, 1.26], [2.88, 11.52, 8.88], [14.25, 13.64, 0.79], [5.08, 1.94, 1.14], [7.5, 12.63, 7.07], [11.17, 1.44, 7.85], [11.38, 13.83, 4.48], [1.09, 6.32, 14.6], [14.69, 6.19, 5.7], [9.42, 10.11, 4.59], [3.16, 2.76, 12.48], [14.11, 7.63, 9.37], [12.4, 7.12, 13.54], [10.79, 6.54, 6.54]], "Se": [[6.12, 10.01, 5.57], [8.02, 0.68, 2.08], [8.89, 14.06, 13.8], [13.98, 4.72, 13.42], [4.5, 6.05, 6.65], [14.38, 5.11, 8.63], [11.42, 12.7, 1.06], [14.2, 12.23, 13.3], [2.22, 14.22, 0.75], [6.61, 3.91, 0.42], [2.97, 3.31, 0.24], [2.48, 6.15, 12.35], [0.73, 1.05, 12.78], [5.88, 12.09, 9.76], [11.7, 6.95, 10.26], [13.69, 1.4, 7.43], [12.04, 6.96, 1.38], [10.61, 1.61, 4.97], [10.98, 13.27, 7.07], [7.83, 0.3, 7.98], [6.3, 6.67, 3.4], [11.16, 3.89, 8.86], [0.12, 11.5, 2.12], [13.46, 8.2, 6.88], [12.0, 1.47, 14.21], [6.72, 8.12, 9.03], [13.92, 14.41, 4.11], [1.37, 3.18, 5.02], [4.52, 2.16, 6.9], [2.57, 8.42, 8.66], [8.08, 13.31, 4.57], [5.73, 3.75, 12.16], [2.4, 14.01, 9.7], [4.8, 2.89, 3.5], [14.66, 2.87, 2.02], [4.54, 0.53, 12.63], [9.75, 4.11, 2.6], [8.86, 2.41, 11.81], [9.7, 7.53, 4.33], [4.89, 13.2, 6.84], [12.46, 10.81, 10.16], [12.43, 5.08, 5.05], [9.87, 9.57, 7.65], [14.68, 8.5, 13.96], [0.43, 11.36, 7.95], [11.96, 10.73, 4.27]], "Te": [[5.56, 12.81, 2.59], [5.31, 3.4, 9.64], [3.74, 6.48, 3.15], [4.69, 0.58, 4.82], [7.87, 6.83, 11.07], [4.03, 10.85, 13.56], [10.59, 9.65, 13.45], [3.22, 11.95, 1.29], [0.88, 11.6, 5.45], [8.61, 14.69, 11.33], [8.52, 4.66, 6.18], [14.47, 1.46, 10.4], [7.54, 11.36, 11.52], [2.16, 9.27, 4.66], [11.93, 0.14, 10.65], [0.15, 7.88, 3.33], [6.65, 12.52, 13.86], [2.05, 4.28, 9.14], [8.58, 3.93, 8.88], [9.75, 5.27, 13.39], [3.64, 8.02, 0.87], [6.37, 8.17, 12.98], [2.37, 9.66, 10.94], [8.48, 10.14, 1.91]]}}, "density": {"method": "The volume that VASP's r²SCAN+rVV10 gave after the learned potential's quench.", "known_error": "It was about 4% under the measured density in 32 chalcogenide glasses and films.", "g_per_cm3": 5.33}, "thermal_conductivity": {"method": "Calculated by the harmonic theory of Allen and Feldman, in r²SCAN+rVV10 without spin, by our plane-wave PAW DFT code. That relaxed the cell's atoms again at its volume, to 0.003 eV/Å, and found its force constants by perturbation theory, at 300 eV and Γ. They were interpolated to 4×4×4 wavevectors. The long-ranged forces of the Born charges are left out in this cell, where the filled and empty levels at that k-point, which may be a defect's, lie within 0.5 eV, and the levels there are smeared by 0.05 eV. A mode's diffusivity sums its couplings to the others by the heat flux, and we gave that sum's delta function a Gaussian's standard deviation of 0.3 meV, which is four spacings of the lower half of the modes. The modes have Bose–Einstein statistics, and the structure is frozen at every temperature. Anharmonicity, the long free paths of sound waves, any electrons' heat and a film's interfaces are left out.", "known_error": "It usually reads low, and it failed its check on changes. For about 35 chalcogenide glasses and films at room temperature, it gave a median of about 0.75 of the measured value, and 0.6 to 1.15 for eight in ten. Most bulk selenides read about 0.7, as did Ge₂Sb₂Te₅, the best-measured film, while one laboratory's films and two Te-rich glasses mostly read high. It followed the changes among bulk Ge–Ga–Se glasses, but among like tellurides it did worse than assuming none. Other temperatures are unchecked, and many such glasses soften or crystallise below 600 K.", "cautions": ["Some of these results are doubtful; see the notes after them."], "at_300_k_w_per_m_k": 0.175, "along_x_y_and_z_at_300_k_w_per_m_k": [0.179, 0.156, 0.189], "by_temperature_w_per_m_k": {"100 K": 0.16, "150 K": 0.168, "200 K": 0.172, "250 K": 0.174, "300 K": 0.175, "400 K": 0.176, "500 K": 0.176, "600 K": 0.176}, "notes_on_the_results": {"cautions": ["In this cell, some interpolated modes away from Γ are imaginary, and are left out."]}}, "notes_on_the_results": {"remarks": ["1 of the 6 melts showed Bragg peaks at first, and ended amorphous only when cooled again, faster."]}, "run_times": ["r²SCAN+rVV10 relaxation, perturbation theory and Allen–Feldman sums in our DFT code (100 atoms): 2,688 s on 16 vCPUs (AMD EPYC)."]}